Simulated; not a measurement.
{"formula": "BaMg4Ge2Si", "space_group": "P4/mmm", "property": "optical response and colour of a metal", "method": {"name": "r²SCAN", "program": "dft", "known_error": "In our tests on 21 metals, its reflectance near 633 nm missed the measured one by 4 percentage points in the median, but by 19 to 28 in copper, TiN and AuAl₂, and in an earlier test by 38 in VN."}, "notes": ["The spectrum is that of independent particles, without local fields or spin–orbit coupling. The free electrons' damping isn't calculated, but taken as 0.1 eV. The transitions between bands are smeared by 0.1 eV, and their lifetimes, which would smooth peaks and dips, are left out.", "A reflectance is a flat surface's at normal incidence, and the colour is that of its mirror reflection in daylight. They and ε are means over polarisations. The film is free-standing and has that mean ε, and the sunlight is AM1.5G. The sphere is far smaller than the wavelength, and a value for a range is a mean over photon energy."], "caution": "Some of these results are doubtful; see the notes after them.", "structure": {"cell": {"a": 4.62, "c": 8.719}, "sites": [["Ba", "1a", 0, 0, 0], ["Mg", "4i", 0, 0.5, 0.3203], ["Ge", "2h", 0.5, 0.5, 0.1484], ["Si", "1b", 0, 0, 0.5]], "relaxed_in": "r²SCAN", "starting_structure": "a calculated one from the Open Quantum Materials Database"}, "values": {"unscreened_plasma_energy_of_free_electrons_eV": null, "polarisation_of_plasmon_and_onset": "none, as they are those of the mean ε", "lowest_plasmon_eV": null, "interband_onset_eV": null, "reflectance_percent": {"450 nm": 55, "550 nm": 52, "633 nm": 48, "650 nm": 48}, "permittivity_at_633_nm": {"ε1": 21, "ε2": 16}, "interband_ε2": {"0.5 eV": 1.8, "0.75 eV": 1.8, "1 eV": 2.1, "1.25 eV": 6.0, "1.5 eV": 11, "2 eV": 17, "3 eV": 25, "5 eV": 6.5}, "colour_CIELAB": {"L*": 77, "a*": -1, "b*": -4, "C*": 4}, "sunlight_absorbed_by_an_opaque_piece_percent": 54, "daylight_through_a_10_nm_film_percent": 18, "width_of_hyperbolic_range_eV": 0.0, "absorption_of_a_small_sphere_in_water_um2_per_um3": {"400 to 700 nm": 7.6, "700 to 1350 nm": 1.5}, "mean_interband_ε2_from_800_to_2500_nm": 4.4}, "ground_state": {"method": "r²SCAN", "program": "dft", "energy_above_hull_meV_per_atom": 12, "magnetic_order": "none"}, "notes_on_the_results": {"notes": ["In this method it is a semimetal, whose few free carriers depend on how the Fermi level is smeared. Their plasma energy comes out about 1.2 eV (1.3 across c and 1.2 along c), which is too rough to count as a value, and the plasmon gets none either.", "Up to 8 eV, the mean ε₂ of the transitions between bands has a local peak of 28 at 2.8 eV. It is already over 1 at 0.3 eV, the lowest energy that is looked at, so no onset is given.", "The absorption of a small sphere of it in water has no strong, clear peak between 0.5 and 5 eV, but rises to 65 μm² per μm³ by 5 eV. The sphere's plasmon needs ε₁ near −3.5 and a small ε₂."]}, "run_times": {"this_property": ["r²SCAN single point with independent-particle optics (8 atoms, 384 k-points, 192-point k-mesh for the optics, 100 bands, k·p interpolation between the k-points): 53 s on 4 vCPUs (AMD EPYC)."]}}